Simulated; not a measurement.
{"material": "amorphous Ta₉₀Si₁₀ oxide", "family": "optical oxide films and glasses", "design": {"base": "Ta", "second": "Si", "second_percent": 10, "third": null, "third_percent": 0, "fourth": null, "fourth_percent": 0}, "nominal_atomic_percent": {"O": 71.01, "Si": 2.9, "Ta": 26.09}, "method": "One cell of this glass, which learned potentials quenched from the melt and DFT then relaxed. One cell's values scatter about the glass's. Springs kept the hot anions from pairing. So fast a quench leaves more disorder than a real glass has, and the composition may really crystallise or unmix. VASP then calculated the cells in r²SCAN+rVV10 at one k-point, without spin. A cell counts as relaxed if no force is over 0.15 eV/Å. A learned potential proposes how the ions follow a strain or a field, and directions in which it slides are pinned. That can leave one cell's modulus a fifth too high. The moduli are Voigt's averages, an upper bound. Neighbours are counted within 1.32 times the cation's usual distance to its three nearest anions, and their means are over the cations. The mean bond length averages each kind of bond's median. The formation energy is from the elements' crystals and molecules, whose runs had their own cutoff and k-meshes, with no correction. The electrons' responses are plain r²SCAN's. The spectrum is of independent electrons on a finer mesh, with the empty bands raised by HSE06's shift. Tauc's line is fitted where α is 30,000 to 200,000 per cm, and no gap is given where it ends well below the cells' lowest transitions. The index is at 633 nm, from ε∞ in a finite field, with that spectrum's dispersion.", "check_against_measurements": {"summary": "Against measurements on dense films and bulk glasses of oxides and oxynitrides, this method's mean error, and its root-mean-square error in a change, were: density 1% low and 5% (45 cases); Young's modulus 18% low and 21% (29 cases); index 1% high and 3% (34 cases); dielectric constant κ 3% low and 37% (76 cases); Tauc gap 13% low and 23% (31 cases, and 1 with no value). Over amorphous materials of all sorts, they were 1% high and 2% for 50 bond lengths, and 1% high and 13% for 53 coordination numbers. No formation energy or thermal conductivity was compared.", "properties": {"density": {"bar": "met", "least_change_taken_as_resolved": "12%"}, "Young's modulus": {"bar": "missed, with an error in a change of 21% (23% among films), against a bar of 11% and 64% for predicting no change", "least_change_taken_as_resolved": "26%"}, "refractive index": {"bar": "missed, with an error in a change of 4.1% among films, against a bar of 3.5% and 19% for predicting no change", "least_change_taken_as_resolved": "7%"}, "dielectric constant κ": {"bar": "missed, with an error in a change of 37% (45% among films), against a bar of 15% and 90% for predicting no change", "least_change_taken_as_resolved": "57%"}, "Tauc gap": {"bar": "missed, with an error in a change of 23%, against a bar of 9% and 39% for predicting no change", "least_change_taken_as_resolved": "26%"}, "mean bond length": {"bar": "missed, with an error in a change of 2.7% among films, against a bar of 2% and 22% for predicting no change", "least_change_taken_as_resolved": "4%"}, "mean coordination number": {"bar": "missed, with an error in a change of 13% (15% among films), against a bar of 10% and 69% for predicting no change", "least_change_taken_as_resolved": "17%"}}}, "atoms_in_the_cell": {"O": 71, "Si": 3, "Ta": 26}, "density_g_per_cm3": 6.689, "youngs_modulus_gpa": 90.404, "mean_coordination": 5.483, "mean_bond_length_angstrom": 1.925, "formation_energy_ev_per_atom": -2.991, "bulk_modulus_gpa": 69.226, "shear_modulus_gpa": 35.249, "failures": [], "structure_from_the_learned_potential": {"cubic_cell_side_angstrom": 11.38, "positions_angstrom": {"O": [[10.058, 8.429, 3.835], [7.42, 8.143, 3.291], [8.619, 6.159, 10.177], [7.703, 9.146, 9.256], [10.933, 6.867, 11.33], [10.175, 5.285, 7.918], [5.659, 6.412, 9.267], [0.351, 3.751, 6.531], [3.444, 9.261, 2.321], [3.457, 6.898, 8.089], [11.374, 11.193, 2.348], [8.36, 9.163, 5.502], [6.236, 9.609, 1.647], [8.403, 2.786, 5.455], [2.678, 0.2, 3.057], [9.733, 10.534, 7.976], [1.137, 11.101, 8.502], [0.457, 2.229, 9.927], [11.298, 10.158, 5.666], [1.395, 8.95, 0.582], [8.736, 10.854, 3.4], [7.29, 4.387, 7.23], [7.008, 0.753, 5.622], [5.26, 1.935, 2.313], [10.643, 1.759, 7.552], [10.236, 0.82, 4.867], [5.593, 6.798, 6.524], [6.901, 2.269, 11.045], [2.966, 5.581, 5.765], [10.378, 8.007, 6.642], [4.391, 0.77, 4.913], [11.022, 10.832, 10.584], [6.172, 5.122, 4.572], [8.443, 0.381, 10.188], [0.482, 6.188, 4.983], [5.242, 2.823, 6.3], [2.936, 2.886, 4.847], [1.044, 7.023, 9.373], [1.722, 6.312, 1.518], [2.966, 2.896, 7.788], [0.846, 3.946, 3.626], [3.342, 4.993, 2.908], [1.696, 0.891, 6.228], [7.895, 7.187, 7.584], [5.647, 9.97, 4.343], [7.916, 2.05, 2.787], [6.894, 10.014, 7.153], [4.302, 9.166, 6.453], [10.564, 4.694, 10.27], [6.975, 1.727, 8.441], [5.504, 7.105, 1.997], [9.941, 8.328, 9.19], [8.917, 9.38, 0.436], [8.391, 3.943, 0.975], [2.934, 1.56, 10.029], [0.904, 9.222, 3.582], [2.525, 2.664, 2.128], [4.461, 7.327, 4.247], [1.951, 8.158, 6.049], [1.123, 4.353, 8.807], [1.998, 4.051, 0.048], [9.08, 2.866, 9.341], [3.895, 4.655, 9.599], [8.508, 6.547, 5.031], [4.472, 0.391, 7.383], [5.922, 4.47, 1.884], [8.717, 6.685, 1.47], [11.082, 4.589, 1.553], [6.67, 7.756, 11.218], [1.89, 0.035, 0.536], [3.353, 6.996, 10.704]], "Si": [[7.904, 1.864, 9.788], [4.05, 6.256, 9.443], [8.574, 8.026, 4.386]], "Ta": [[7.079, 5.854, 6.095], [0.276, 8.011, 5.274], [10.555, 10.492, 3.828], [3.681, 7.303, 6.265], [9.675, 5.246, 0.565], [1.644, 4.389, 1.899], [3.646, 1.751, 3.324], [1.447, 4.472, 5.289], [7.649, 8.282, 1.306], [6.814, 2.887, 1.468], [1.519, 7.252, 11.317], [10.777, 3.537, 8.487], [5.435, 10.605, 6.164], [10.636, 6.534, 9.317], [7.288, 7.258, 9.508], [8.671, 9.045, 7.371], [2.48, 3.41, 9.675], [0.126, 0.223, 6.986], [1.756, 10.227, 2.063], [9.403, 10.149, 10.117], [8.4, 1.178, 4.38], [5.121, 8.844, 2.964], [1.287, 0.592, 10.224], [3.464, 1.726, 6.466], [6.955, 2.535, 6.748], [5.019, 5.694, 3.13]]}}, "structure_relaxed_by_dft": {"cubic_cell_side_angstrom": 11.373, "positions_angstrom": {"O": [[10.055, 8.42, 3.811], [7.411, 8.153, 3.298], [8.621, 6.181, 10.193], [7.707, 9.154, 9.233], [10.937, 6.852, 11.335], [10.143, 5.298, 7.913], [5.663, 6.395, 9.278], [0.314, 3.752, 6.533], [3.437, 9.237, 2.299], [3.463, 6.898, 8.093], [0.025, 11.219, 2.377], [8.384, 9.189, 5.481], [6.234, 9.618, 1.649], [8.389, 2.797, 5.45], [2.698, 0.182, 3.057], [9.738, 10.54, 7.957], [1.134, 11.097, 8.481], [0.464, 2.236, 9.927], [11.324, 10.13, 5.65], [1.383, 8.935, 0.582], [8.74, 10.872, 3.383], [7.287, 4.375, 7.255], [6.995, 0.755, 5.62], [5.249, 1.944, 2.308], [10.632, 1.764, 7.56], [10.217, 0.781, 4.937], [5.603, 6.785, 6.523], [6.89, 2.254, 11.029], [2.96, 5.565, 5.767], [10.373, 8.011, 6.628], [4.391, 0.77, 4.913], [11.026, 10.831, 10.585], [6.192, 5.114, 4.577], [8.446, 0.38, 10.168], [0.484, 6.171, 4.981], [5.216, 2.844, 6.293], [2.92, 2.88, 4.837], [1.052, 7.008, 9.378], [1.726, 6.318, 1.575], [2.936, 2.904, 7.78], [0.842, 3.932, 3.631], [3.368, 4.95, 2.911], [1.685, 0.902, 6.21], [7.907, 7.184, 7.577], [5.629, 9.958, 4.342], [7.908, 2.064, 2.788], [6.887, 9.99, 7.125], [4.299, 9.152, 6.455], [10.55, 4.685, 10.26], [6.951, 1.71, 8.429], [5.536, 7.097, 1.994], [9.944, 8.343, 9.187], [8.918, 9.379, 0.445], [8.387, 3.929, 0.958], [2.941, 1.561, 10.025], [0.906, 9.201, 3.568], [2.494, 2.642, 2.114], [4.465, 7.316, 4.249], [1.964, 8.133, 6.019], [1.111, 4.363, 8.792], [1.993, 4.096, 0.042], [9.054, 2.869, 9.33], [3.885, 4.647, 9.589], [8.513, 6.549, 5.028], [4.442, 0.39, 7.388], [5.934, 4.47, 1.875], [8.704, 6.679, 1.478], [11.072, 4.581, 1.551], [6.664, 7.791, 11.196], [1.91, 0.027, 0.527], [3.365, 6.983, 10.721]], "Si": [[7.884, 1.855, 9.769], [4.05, 6.249, 9.45], [8.573, 8.028, 4.383]], "Ta": [[7.102, 5.846, 6.115], [0.283, 8.003, 5.248], [10.552, 10.483, 3.832], [3.691, 7.287, 6.264], [9.658, 5.243, 0.566], [1.639, 4.386, 1.902], [3.635, 1.755, 3.315], [1.441, 4.46, 5.296], [7.639, 8.288, 1.312], [6.806, 2.876, 1.459], [1.527, 7.227, 11.334], [10.756, 3.544, 8.475], [5.414, 10.604, 6.156], [10.63, 6.534, 9.319], [7.284, 7.263, 9.5], [8.676, 9.049, 7.357], [2.46, 3.404, 9.663], [0.109, 0.227, 6.961], [1.758, 10.221, 2.05], [9.407, 10.14, 10.116], [8.39, 1.187, 4.387], [5.113, 8.828, 2.955], [1.295, 0.586, 10.203], [3.454, 1.735, 6.457], [6.933, 2.535, 6.744], [5.042, 5.682, 3.139]]}}, "run_times": ["melt and quench on the learned potential PET-MAD-S 1.6, 6 runs (100 atoms): 4,510 to 5,282 s each on 4 vCPUs (AMD EPYC, Intel Xeon).", "r²SCAN+rVV10 relaxation in VASP, 6 runs (100 atoms): 278 to 1,186 s each on 16 vCPUs (AMD EPYC, Intel Xeon).", "r²SCAN response to a field in VASP, 4 runs (100 atoms): 1,185 to 2,287 s each on 16 vCPUs (AMD EPYC, Intel Xeon).", "r²SCAN response to a field in VASP (again, by damped steps, as the Born charges had missed their sum rule), 4 runs (100 atoms): 3,144 to 5,110 s each on 16 vCPUs (AMD EPYC).", "r²SCAN+rVV10 force constants in VASP, 4 runs (100 atoms): 480 to 802 s each on 16 vCPUs (AMD EPYC, Intel Xeon).", "r²SCAN+rVV10 elastic constants in VASP, 6 runs (100 atoms): 805 to 1,186 s each on 16 vCPUs (AMD EPYC, Intel Xeon).", "HSE06 levels in VASP, 4 runs (100 atoms): 197 to 273 s each on 16 vCPUs (AMD EPYC, Intel Xeon).", "r²SCAN optical spectrum in VASP, 4 runs (100 atoms): 574 to 977 s each on 16 vCPUs (AMD EPYC)."]}